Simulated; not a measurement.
{"formula": "K2Zn2Si8O19", "space_group": "C2", "property": "second-order optical susceptibility", "method": {"name": "r²SCAN perturbation theory to third order, for the electrons at low frequency with the ions held", "program": "The DFT code, with our own scripts for the figures over directions", "known_error": "In our tests on 17 crystals with gaps over 1.5 eV in r²SCAN, a main entry was typically 15% from the one measured with infrared light and at worst 3 times it, in NaNO₂, and small entries were far rougher."}, "notes": ["The response has local fields but no excitons, and keeps r²SCAN's own gap, which is about 4.9 eV on its k-mesh, though a mesh can miss the band edges.", "d is half of χ⁽²⁾, in Voigt's notation with x along a, y along b and z normal to both. Symmetry, and Kleinman's at low frequency, gives the entries that aren't listed, and all change sign in the inverted crystal.", "A powder's d is Kurtz and Perry's root mean square over orientations, which ignores phase matching. The largest d is a size, without its sign.", "Miller's ratio is the powder's d over the cube of the mean linear susceptibility.", "r²SCAN can make the gap of an oxide of Zn far too narrow and the electrons' response too large, as in our tests it made ZnO's d₃₃ three times what Zu et al. (arXiv:2304.14532) measured.", "The remaining notes are on the crystal's structure and ground state.", "The gap in r²SCAN is typically 20 to 30% too narrow, by our tests."], "structure": {"cell": {"a": 13.776, "b": 5.075, "c": 12.457, "beta": 107.15}, "sites": [["K", "4c", 0.123, 0, 0.1475], ["Zn", "4c", 0.1997, 0.037, 0.9115], ["Si", "4c", 0.0029, 0.6689, 0.6667], ["Si", "4c", 0.073, 0.5286, 0.9246], ["Si", "4c", 0.1255, 0.18, 0.4263], ["Si", "4c", 0.2051, 0.9453, 0.6601], ["O", "2a", 0, 0.6294, 0], ["O", "4c", 0.0138, 0.6412, 0.7988], ["O", "4c", 0.0345, 0.3933, 0.3963], ["O", "4c", 0.0822, 0.8937, 0.3789], ["O", "4c", 0.0824, 0.2159, 0.9288], ["O", "4c", 0.1075, 0.7524, 0.6447], ["O", "4c", 0.1771, 0.1647, 0.5601], ["O", "4c", 0.1821, 0.6781, 0.9661], ["O", "4c", 0.2061, 0.2558, 0.3603], ["O", "4c", 0.244, 0.072, 0.7816]], "relaxed_in": "r²SCAN", "starting_structure": "a calculated one from the Materials Project"}, "values": {"powder_d_pm_per_V": 0.21, "largest_d_with_pump_and_harmonic_polarised_alike_pm_per_V": 0.32, "light_polarised_for_that_d": "along b", "d_pm_per_V": {"d22": -0.32, "d23": 0.27, "d16": 0.12, "d14": -0.01}, "refractive_indices_for_light_polarised": {"at θ = 58° from z and φ = 0° from x": 1.57, "along b": 1.571, "at θ = 32° from z and φ = 180° from x": 1.58}, "miller_ratio_pm_per_V": 0.065}, "ground_state": {"method": "r²SCAN", "program": "dft", "energy_above_hull_meV_per_atom": 0, "magnetic_order": "none"}, "run_times": {"this_property": ["r²SCAN DFPT Raman tensors and χ⁽²⁾ with their ground state (31 atoms, 18 k-points, 50-point k-mesh for the density and further k-points of its own for the field's response): 2.4 min on 16 vCPUs (Intel Xeon)."]}}